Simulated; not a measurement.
{"formula": "SnGe3", "space_group": "P-4m2", "property": "thermal expansion", "method": {"name": "the quasi-harmonic approximation to first order (Grüneisen's relation), by finite displacements in r²SCAN", "program": "The DFT code for the forces and stresses, with our own scripts for the phonons and their sums", "known_error": "In our test of r²SCAN on 24 metals, mostly elements, the mean coefficient near 300 K was typically 10% from the measured one, and nine in ten were within 27%, while along an axis r²SCAN and PBEsol differed by up to 7 × 10⁻⁶/K in seven metals, and by 17 in a layered one."}, "notes": ["The phonons are frozen waves at 8 special wavevectors, in supercells of up to 24 atoms, with the crystal pulled and pushed by up to 0.8%.", "The modes and the stiffness are kept as at 0 K, so above 300 K a real crystal's coefficient usually rises further than these do.", "The full quasi-harmonic approximation, which lets the crystal soften as it swells and here, as a simplification, takes each frequency as a straight line in the strain, is no surer than the first order.", "The listed modes are at the volume of 0 K, and their Grüneisen parameters are for pressure from all sides. A single mode's is less sure than a group's, above all at a low frequency.", "In a metal the axes are much less sure than their mean.", "Left out are defects, melting and other changes of phase, and any anharmonicity beyond the modes' shift with strain.", "A mean coefficient is over the directions, and at one temperature unless a range is named. The bulk moduli are Reuss's bound. Those at 0 and 300 K are the static lattice's at those temperatures' volumes, so they have only the softening that comes from swelling. The modes are grouped by frequency, and their Grüneisen parameters are weighted by heat capacity. Those, the thermal pressures and any compliances are at the volume of 0 K with zero-point motion, and the mean coefficient is the thermal pressure over three times the modulus there.", "Wavevectors q are in the reciprocal axes of the conventional cell.", "The values leave out spin–orbit coupling.", "The remaining notes are on the crystal's structure and ground state.", "r²SCAN puts grey tin, the reference for Sn, about 0.1 eV per atom too far below white tin, the metal (against the real difference in Mehl et al., arXiv:2010.07168). So a metal's formation energy can be about 0.1 eV too high for each Sn atom, as our fit to measured intermetallics also finds, with a wide scatter. That changes its energy above the hull only where elemental Sn is a competing phase."], "caution": "The crystal's structure or ground state is in some doubt; see the notes after the results.", "structure": {"cell": {"a": 4.17, "c": 5.929}, "sites": [["Sn", "1a", 0, 0, 0], ["Ge", "1c", 0.5, 0.5, 0.5], ["Ge", "2g", 0, 0.5, 0.2675]], "relaxed_in": "r²SCAN", "starting_structure": "an ordered model of a disordered alloy, made by putting other elements into a structure from the Materials Project or the Crystallography Open Database and relaxing it with the learned potential PET-OMat"}, "values": {"mean_linear_expansion_at_300_K_1e-6_per_K": 6.8, "expansion_by_axis_at_300_K_1e-6_per_K": {"a": 7.1, "b": 7.1, "c": 6.3}, "thermal_pressure_by_axis_at_300_K_MPa_per_K": {"a": 1.2, "b": 1.2, "c": 1.2}, "compliances_at_0_K_per_TPa": {"S11 + S12": 9.22, "S13": -3.56, "S33": 12.5}, "mean_linear_expansion_by_temperature_1e-6_per_K": {"100 K": 3.4, "200 K": 6.0, "300 K": 6.8, "400 K": 7.1, "500 K": 7.3, "700 K": 7.4, "1000 K": 7.6, "1300 K": 7.7}, "mean_linear_expansion_from_300_to_1000_K_1e-6_per_K": 7.4, "fully_quasi_harmonic_expansion_at_300_K_1e-6_per_K": 7.0, "electrons_part_of_expansion_1e-6_per_K": 0.1, "mean_gruneisen_parameter_at_300_K": 0.81, "mean_frequency_by_third_of_the_modes_cm-1": {"lowest": 71, "middle": 183, "highest": 246}, "gruneisen_parameter_by_third_of_the_modes": {"lowest": -0.1, "middle": 1.2, "highest": 1.4}, "part_of_mean_expansion_by_third_of_the_modes_1e-6_per_K": {"lowest": -0.3, "middle": 3.3, "highest": 3.7}, "thermal_pressure_at_300_K_MPa_per_K": 1.2, "zero_point_swelling_percent_of_volume": 0.36, "volume_at_300_K_Å3_per_atom": 25.97, "density_at_300_K_g_per_cm3": 5.38, "static_bulk_modulus_GPa": 61, "bulk_modulus_at_0_K_GPa": 60, "bulk_modulus_at_300_K_GPa": 59, "heat_capacity_at_constant_pressure_at_300_K_J_per_K_mol_atoms": 23.6, "specific_heat_at_300_K_J_per_g_K": 0.28, "calculated_wavevectors": [{"at": "q = (1/6, 0, 1/6)", "percent_of_zone": 14.8, "modes_as_cm-1_and_gruneisen_parameter": [[36, 0.0], [36, 0.1], [68, -1.0], [76, 1.1], [88, 0.2], [172, 1.2], [214, 1.27], [234, 1.36], [239, 1.35], [256, 1.26], [256, 1.36], [258, 1.25]]}, {"at": "q = (1/6, 0, 1/2)", "percent_of_zone": 7.4, "modes_as_cm-1_and_gruneisen_parameter": [[53, -0.5], [66, -0.2], [67, 0.3], [76, 0.5], [118, 1.1], [132, 1.2], [231, 1.27], [234, 1.26], [235, 1.21], [250, 1.44], [250, 1.51], [258, 1.13]]}, {"at": "q = (1/2, 0, 1/6)", "percent_of_zone": 7.4, "modes_as_cm-1_and_gruneisen_parameter": [[57, -0.5], [68, -0.4], [80, 0.4], [81, 0.2], [147, 1.0], [159, 1.1], [208, 1.51], [221, 1.34], [236, 1.18], [245, 1.45], [252, 1.51], [256, 1.31]]}, {"at": "R", "percent_of_zone": 3.7, "modes_as_cm-1_and_gruneisen_parameter": [[48, -1.2], [53, -1.0], [55, -1.1], [57, -1.3], [178, 0.75], [194, 0.96], [209, 1.65], [217, 1.53], [240, 1.18], [249, 1.32], [254, 1.3], [256, 1.51]]}, {"at": "q = (1/3, 1/6, 1/6)", "percent_of_zone": 29.6, "modes_as_cm-1_and_gruneisen_parameter": [[59, -0.3], [70, 0.3], [82, 0.0], [96, 0.2], [126, 1.1], [164, 1.1], [197, 1.41], [233, 1.29], [237, 1.3], [244, 1.43], [246, 1.46], [253, 1.4]]}, {"at": "q = (1/3, 1/6, 1/2)", "percent_of_zone": 14.8, "modes_as_cm-1_and_gruneisen_parameter": [[61, -0.4], [63, -0.3], [78, 0.3], [86, 0.3], [146, 1.0], [160, 1.1], [213, 1.4], [215, 1.38], [243, 1.26], [246, 1.32], [248, 1.44], [255, 1.49]]}, {"at": "q = (1/2, 1/3, 1/6)", "percent_of_zone": 14.8, "modes_as_cm-1_and_gruneisen_parameter": [[65, -0.9], [70, -0.8], [82, 0.0], [92, -0.1], [168, 1.2], [177, 1.15], [208, 1.35], [220, 1.17], [237, 1.43], [238, 1.57], [243, 1.42], [246, 1.56]]}, {"at": "q = (1/2, 1/3, 1/2)", "percent_of_zone": 7.4, "modes_as_cm-1_and_gruneisen_parameter": [[78, 0.0], [82, 0.0], [89, 0.2], [104, 0.2], [157, 1.2], [171, 1.08], [194, 1.51], [201, 1.27], [239, 1.51], [240, 1.52], [243, 1.36], [246, 1.62]]}]}, "ground_state": {"method": "r²SCAN", "program": "dft", "energy_above_hull_meV_per_atom": 48, "magnetic_order": "none"}, "notes_on_the_results": {"notes": ["As a check, a set that samples the zone more coarsely (6 special wavevectors, in supercells of up to 16 atoms) gives a mean coefficient of 6.8 × 10⁻⁶/K and a mean Grüneisen parameter of 0.81. Along an axis the two sets' coefficients differ by up to 0.3 × 10⁻⁶/K. Both sets were chosen by the learned potentials PET-OMAD and PET-MAD, which give 7.4 and 5.9 × 10⁻⁶/K for the mean coefficient, on structures that the potentials relaxed and DFT didn't.", "In the coarser set of wavevectors, the Grüneisen parameters of the groups of modes differ by up to 0.04, and their mean frequencies by up to 1%.", "Modes with a negative Grüneisen parameter cancel 9% of what the rest adds to the mean coefficient. In the coarser set that share is 10%.", "In DFT the crystal has no imaginary mode at the wavevectors that were calculated for these numbers, near the volume that zero-point motion gives it. The electrons are smeared by 0.25 eV, which can hide an instability that comes from states near the Fermi level. The crystal is stable throughout the zone in the learned potentials PET-OMAD, PET-MAD and PET-OMat, on structures that the potentials relaxed and DFT didn't.", "A separate calculation of its harmonic spectrum, by frozen waves, found no imaginary mode at its own wavevectors.", "The remaining notes are on the crystal's structure and ground state.", "The ground state's bands, in r²SCAN, touch or overlap only slightly, and that functional can close a real gap."]}, "run_times": {"this_property": ["The learned potential PET-OMAD, relaxation, and quasi-harmonic phonons in supercells (4-atom unit cell): 54 s on 4 vCPUs (Intel Xeon).", "The learned potential PET-MAD, relaxation, and quasi-harmonic phonons in supercells (4-atom unit cell): 76 s on 4 vCPUs (Intel Xeon).", "The learned potential PET-OMat, relaxation, and quasi-harmonic phonons in supercells (4-atom unit cell): 54 s on 4 vCPUs (Intel Xeon).", "r²SCAN single point, 28 runs: from 20 s to 47 s (both of those: 8 atoms, 128 k-points) on 4 vCPUs (AMD EPYC), summing to 15 min.", "r²SCAN single point, 288 runs: from 15 s (16 atoms, 80 k-points) to 54 s (24 atoms, 48 k-points) on 16 vCPUs, summing to 2.2 h.", "Together these used 37 vCPU-hours."]}}